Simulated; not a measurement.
{"series": "The resistivity of Ti in place of an atom in conductors for wiring", "what_changes": "the conductor, and the site in a compound", "about": "These values are gathered from the members' own records, and the series may have further members that aren't given here. A pair of members is compared in the methods that have both. The methods disagree on it if two put it in opposite orders, each by more than any stated margin, and it's otherwise too close to tell if one is within that margin. Signs are counted likewise. A percentage is null where the mean size is within the margin. Agreement between methods doesn't show that they're right.", "quantities": [{"quantity": "the added resistivity in the dilute limit, in µΩ·cm per at.%, as a mean over directions", "methods_and_checks": ["The cold residual resistivity of a lone relaxed defect, by plane-wave PAW DFT, with no spin–orbit coupling. This method passed its lab check on elemental metals. The main method differed from the measured residual resistivities of 67 solutes and vacancies, in 12 elemental metals, by 30% on average, where our limit for passing is 35%. The 6 vacancies were off by a factor of 1.6 on average (5 too high), and the 12 solutes in cobalt by a factor of 1.6 on average (11 too low). The worst was a magnetic solute, too low by a factor of 4.9 in r²SCAN, but within a quarter in three other functionals. The main method differed from 6 less certain values, among them Ru's only two, by a factor of 2.3 on average. We found no measurement for Rh, Ir or a compound."], "members": [{"member": "Cu: Ti on the Cu site", "r²SCAN": 11.7, "PBEsol": 11.8, "RPBE": 11.6, "LAK": 11.4}, {"member": "Al3Sc: Ti on the Al site", "note": "Its final runs have a smearing of 0.03 eV, in place of our usual 0.1, unless this note says otherwise. It has a moment only in r²SCAN, PBEsol and RPBE, and r²SCAN tends to overstate metals' moments.", "r²SCAN": 14.4, "PBEsol": 19.9, "RPBE": 16.7}, {"member": "Al3Sc: Ti on the Sc site", "note": "Its final runs have a smearing of 0.03 eV, in place of our usual 0.1, unless this note says otherwise.", "r²SCAN": 2.39, "PBEsol": 2.29, "RPBE": 2.4, "LAK": 2.39}, {"member": "CoSi2: Ti off the middle of the Co site", "note": "In r²SCAN it's only metastable, since the same atoms are 1.06 eV lower as a pair: Ti in a hole 2.7 Å from a vacancy on the Co site.", "r²SCAN": 17.7, "PBEsol": 17.3, "RPBE": 17.4, "LAK": 18.3}, {"member": "CoSi2: Ti on the Si site", "r²SCAN": 9.16, "PBEsol": 9.41, "RPBE": 8.91, "LAK": 8.82}, {"member": "CuAl2: Ti on the Al site", "r²SCAN": 11.2, "PBEsol": 10.7, "RPBE": 10.1, "LAK": 11.2}, {"member": "CuAl2: Ti on the Cu site", "note": "In r²SCAN it lies 0.8 eV above two separate defects, Ti on the Al site and Al on the Cu site, so it's probably only metastable against parting into those.", "r²SCAN": 14.8, "PBEsol": 14.3, "RPBE": 13.4, "LAK": 14.5}, {"member": "Ir: Ti on the Ir site", "note": "Spin–orbit coupling, which these values lack, raises the small cell's by 22%.", "r²SCAN": 2.85, "PBEsol": 2.75, "RPBE": 2.82, "LAK": 3.01}, {"member": "Mo: Ti on the Mo site", "r²SCAN": 0.723, "PBEsol": 0.653, "RPBE": 0.7, "LAK": 0.832}, {"member": "NiAl: Ti on the Al site", "r²SCAN": 6.19, "PBEsol": 6.49, "RPBE": 6.32, "LAK": 5.87}, {"member": "NiAl: Ti on the Ni site", "note": "It has a moment only in r²SCAN, and r²SCAN tends to overstate metals' moments.", "r²SCAN": 16.0, "PBEsol": 18.9, "RPBE": 18.7}, {"member": "NiSi: Ti on the Ni site", "r²SCAN": 42.6, "PBEsol": 43.1, "RPBE": 43.0, "LAK": 42.4}, {"member": "NiSi: Ti on the Si site", "r²SCAN": 19.2, "PBEsol": 19.1, "RPBE": 18.7, "LAK": 18.8}, {"member": "Rh: Ti on the Rh site", "r²SCAN": 2.58, "PBEsol": 2.52, "RPBE": 2.59, "LAK": 2.72}, {"member": "Ru: Ti on the Ru site", "r²SCAN": 3.79, "PBEsol": 3.71, "RPBE": 3.81, "LAK": 3.95}, {"member": "RuAl: Ti on the Al site", "r²SCAN": 2.99, "PBEsol": 3.02, "RPBE": 3.02, "LAK": 2.99}, {"member": "RuAl: Ti on the Ru site", "note": "The small cell's value is 16% lower, so the large one's may not have converged. In r²SCAN it lies 0.6 eV above two separate defects, Ti on the Al site and Al on the Ru site, so it's probably only metastable against parting into those.", "r²SCAN": 7.31, "PBEsol": 7.78, "RPBE": 7.78, "LAK": 7.35}, {"member": "Ta: Ti on the Ta site", "note": "Spin–orbit coupling, which these values lack, raises the small cell's by 35%.", "r²SCAN": 0.638, "PBEsol": 0.596, "RPBE": 0.614, "LAK": 0.639}, {"member": "Al3Zr: Ti on the Al site 4c", "note": "It has a moment only in r²SCAN, and r²SCAN tends to overstate metals' moments.", "r²SCAN": 25.0, "PBEsol": 48.3, "RPBE": 47.3}, {"member": "Al3Zr: Ti on the Al site 4d", "r²SCAN": 39.0, "PBEsol": 41.6, "RPBE": 40.9, "LAK": 37.3}, {"member": "Al3Zr: Ti on the Al site 4e", "r²SCAN": 23.9, "PBEsol": 25.2, "RPBE": 25.1, "LAK": 23.2}, {"member": "Al3Zr: Ti on the Zr site", "r²SCAN": 0.287, "PBEsol": 0.254, "RPBE": 0.286, "LAK": 0.292}, {"member": "Al: Ti on the Al site", "r²SCAN": 6.17, "PBEsol": 5.62, "RPBE": 5.48, "LAK": 6.36}, {"member": "Co2Si: Ti on the Co site 4c (number 1)"}, {"member": "Co2Si: Ti on the Co site 4c (number 2)"}, {"member": "Co2Si: Ti on the Si site"}, {"member": "Co: Ti on the Co site"}, {"member": "CoAl: Ti on the Al site"}, {"member": "CoAl: Ti on the Co site"}, {"member": "CuAl: Ti on the Al site 2d", "r²SCAN": 25.8, "PBEsol": 26.3, "RPBE": 25.6, "LAK": 25.5}, {"member": "CuAl: Ti on the Al site 4i (number 1)", "r²SCAN": 24.4, "PBEsol": 24.9, "RPBE": 24.1, "LAK": 24.3}, {"member": "CuAl: Ti on the Al site 4i (number 2)", "r²SCAN": 18.2, "PBEsol": 19.0, "RPBE": 19.1, "LAK": 17.9}, {"member": "CuAl: Ti on the Cu site 2a", "r²SCAN": 28.1, "PBEsol": 29.9, "RPBE": 26.9, "LAK": 26.7}, {"member": "CuAl: Ti on the Cu site 4i (number 1)", "r²SCAN": 36.2, "PBEsol": 36.8, "RPBE": 34.9, "LAK": 35.9}, {"member": "CuAl: Ti on the Cu site 4i (number 2)", "r²SCAN": 40.0, "PBEsol": 40.3, "RPBE": 38.3, "LAK": 40.0}, {"member": "IrAl: Ti on the Al site", "note": "Its final runs have a smearing of 0.03 eV, in place of our usual 0.1, unless this note says otherwise. The small cell's value is 15% higher, so the large one's may not have converged. Spin–orbit coupling, which these values lack, raises the small cell's by 33%.", "r²SCAN": 12.5, "PBEsol": 11.9, "RPBE": 11.9, "LAK": 14.2}, {"member": "IrAl: Ti on the Ir site", "note": "Its final runs have a smearing of 0.03 eV, in place of our usual 0.1, unless this note says otherwise. The small cell's value is 22% higher, so the large one's may not have converged. Spin–orbit coupling, which these values lack, raises the small cell's by 20%. The functionals differ widely here. A magnetic defect's scattering depends on how near each puts its spin-split levels to the Fermi level, so the first one's value is no surer than the others'.", "r²SCAN": 11.6, "PBEsol": 17.6, "RPBE": 15.1}, {"member": "Mo3Al: Ti on the Al site", "r²SCAN": 15.6, "PBEsol": 14.7, "RPBE": 15.6, "LAK": 17.6}, {"member": "Mo3Al: Ti on the Mo site", "r²SCAN": 6.43, "PBEsol": 6.28, "RPBE": 6.48, "LAK": 6.72}, {"member": "Mo3Si: Ti on the Mo site", "r²SCAN": 3.36, "PBEsol": 3.22, "RPBE": 3.36, "LAK": 3.74}, {"member": "Mo3Si: Ti on the Si site", "r²SCAN": 8.83, "PBEsol": 9.51, "RPBE": 9.11, "LAK": 8.31}, {"member": "Nb: Ti on the Nb site", "r²SCAN": 1.04, "PBEsol": 0.956, "RPBE": 1.0, "LAK": 1.12}, {"member": "NbSi2: Ti on the Nb site", "r²SCAN": 10.7, "PBEsol": 9.91, "RPBE": 10.4, "LAK": 11.0}, {"member": "NbSi2: Ti on the Si site", "r²SCAN": 41.5, "PBEsol": 43.0, "RPBE": 42.0, "LAK": 40.2}, {"member": "Ni2Al3: Ti on the Al site 1a", "r²SCAN": 16.5, "PBEsol": 15.1, "RPBE": 15.0, "LAK": 16.1}, {"member": "Ni2Al3: Ti on the Al site 2d", "r²SCAN": 14.9, "PBEsol": 15.3, "RPBE": 14.8, "LAK": 13.5}, {"member": "Ni2Al3: Ti on the Ni site", "note": "In r²SCAN it's only metastable, since the same atoms are 0.98 eV lower as a pair: Ti in a hole 3.0 Å from a vacancy on the Ni site.", "r²SCAN": 50.0, "PBEsol": 47.9, "RPBE": 47.6, "LAK": 55.9}, {"member": "Ni2Si: Ti on the Ni site 4c (number 1)", "r²SCAN": 42.0, "PBEsol": 42.6, "RPBE": 42.3, "LAK": 42.3}, {"member": "Ni2Si: Ti on the Ni site 4c (number 2)", "r²SCAN": 42.5, "PBEsol": 43.1, "RPBE": 43.5, "LAK": 42.7}, {"member": "Ni2Si: Ti on the Si site", "r²SCAN": 20.4, "PBEsol": 20.4, "RPBE": 20.1, "LAK": 20.4}, {"member": "Ni3Al: Ti on the Al site"}, {"member": "Ni3Al: Ti on the Ni site"}, {"member": "NiSi2: Ti on the Ni site", "note": "By our own energies silicon separates from this compound before it reaches its exact composition. Even beside silicon, Ni would occupy more than 2% of the Si sites at 400 °C in r²SCAN and RPBE, though not in PBEsol, so the real crystal may never be dilute in its defects. In r²SCAN it's only metastable, since the same atoms are 0.18 eV lower as a pair: Ti in a hole 2.6 Å from a vacancy on the Ni site.", "r²SCAN": 27.8, "PBEsol": 30.0, "RPBE": 23.6, "LAK": 23.9}, {"member": "NiSi2: Ti on the Si site", "note": "By our own energies silicon separates from this compound before it reaches its exact composition. Even beside silicon, Ni would occupy more than 2% of the Si sites at 400 °C in r²SCAN and RPBE, though not in PBEsol, so the real crystal may never be dilute in its defects.", "r²SCAN": 18.4, "PBEsol": 17.2, "RPBE": 15.3, "LAK": 18.2}, {"member": "RhAl: Ti on the Al site", "r²SCAN": 10.4, "PBEsol": 10.5, "RPBE": 10.7, "LAK": 10.3}, {"member": "RhAl: Ti on the Rh site", "note": "It has a moment only in r²SCAN, PBEsol and RPBE, and r²SCAN tends to overstate metals' moments.", "r²SCAN": 20.9, "PBEsol": 33.2, "RPBE": 26.9}, {"member": "Ru2Al3: Ti on the Al site 2a", "r²SCAN": 24.8, "PBEsol": 23.9, "RPBE": 24.5, "LAK": 25.8}, {"member": "Ru2Al3: Ti on the Al site 4e", "r²SCAN": 12.4, "PBEsol": 12.6, "RPBE": 12.6, "LAK": 12.2}, {"member": "Ru2Al3: Ti on the Ru site", "r²SCAN": 28.1, "PBEsol": 28.7, "RPBE": 28.8, "LAK": 28.6}, {"member": "RuSi (CsCl type): Ti on the Ru site", "note": "Its final runs have a smearing of 0.03 eV, in place of our usual 0.1, unless this note says otherwise. It has a moment only in r²SCAN, and r²SCAN tends to overstate metals' moments.", "r²SCAN": 9.16, "PBEsol": 40.3, "RPBE": 39.3}, {"member": "RuSi (CsCl type): Ti on the Si site", "note": "Its final runs have a smearing of 0.03 eV, in place of our usual 0.1, unless this note says otherwise.", "r²SCAN": 9.9, "PBEsol": 8.98, "RPBE": 8.87, "LAK": 10.2}, {"member": "TaSi2: Ti on the Si site", "r²SCAN": 42.0, "PBEsol": 43.5, "RPBE": 42.9, "LAK": 40.6}, {"member": "TaSi2: Ti on the Ta site", "r²SCAN": 6.44, "PBEsol": 6.17, "RPBE": 5.99, "LAK": 6.07}, {"member": "W: Ti on the W site", "note": "Spin–orbit coupling, which these values lack, raises the small cell's by 56%.", "r²SCAN": 1.27, "PBEsol": 0.978, "RPBE": 1.15, "LAK": 2.04}, {"member": "ZrSi2: Ti bound to a vacancy on the Si site 4c (number 1)", "r²SCAN": 22.9, "PBEsol": 23.9, "RPBE": 22.1, "LAK": 22.8}, {"member": "ZrSi2: Ti on the Si site 4c (number 2)", "note": "It has a moment only in r²SCAN, and r²SCAN tends to overstate metals' moments.", "r²SCAN": 71.3, "PBEsol": 84.6, "RPBE": 86.7}, {"member": "ZrSi2: Ti on the Zr site", "r²SCAN": 1.22, "PBEsol": 1.1, "RPBE": 1.13, "LAK": 1.26}, {"member": "Ag: Ti on the Ag site", "note": "It has a moment only in r²SCAN, PBEsol and RPBE, and r²SCAN tends to overstate metals' moments.", "r²SCAN": 8.34, "PBEsol": 12.7, "RPBE": 10.8}, {"member": "Au: Ti on the Au site", "note": "It has a moment only in r²SCAN, and r²SCAN tends to overstate metals' moments.", "r²SCAN": 10.9, "PBEsol": 12.9, "RPBE": 12.6}, {"member": "Ni: Ti on the Ni site"}, {"member": "Pd: Ti on the Pd site"}, {"member": "Pt: Ti on the Pt site"}, {"member": "V: Ti on the V site"}]}]}